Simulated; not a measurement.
{"formula": "BaF2", "space_group": "Fm-3m", "property": "the elastic constants, and the bulk, shear and Young's moduli, in a hybrid", "method": {"name": "small strains in a hybrid, starting from the crystal as relaxed in r²SCAN0", "program": "dft", "run_in": "r²SCAN0", "as_run": ["The DFT code strained the relaxed crystal in r²SCAN0. Its stresses are corrected for a coarse k-mesh by runs of r²SCAN."], "in_general": "The crystal is strained slightly along each independent direction, in the hybrid that relaxed it and its own magnetic order. Each cell's atoms are relaxed on a coarse k-mesh, and r²SCAN's change of stress on a fine one corrects for that, except in a magnetic or correlated insulator, or where a strain nearly closes r²SCAN's gap. The moduli are Hill's means at 0 K. The DFT code relaxes the crystal and each strained cell's atoms, and gives the stresses. Our own scripts combine them and fit the constants."}, "notes": ["The DFT code strained the relaxed crystal in r²SCAN0. Its stresses are corrected for a coarse k-mesh by runs of r²SCAN."], "values": {"bulk_modulus_in_GPa": 63, "shear_modulus_in_GPa": 27, "Young's_modulus_in_GPa": 70}, "structure": {"cell": {"a": 6.175}, "sites": [["Ba", "4a", 0, 0, 0], ["F", "8c", 0.25, 0.25, 0.25]], "relaxed_in": "r²SCAN0", "starting_structure": "a measured one from the Crystallography Open Database"}, "notes_on_the_results": {"notes": ["Elastic constants in GPa (atoms relaxed under strains of about 1%): C₁₁ = 97.1, C₁₂ = 45.8, C₄₄ = 27.6.", "A polycrystal, by Hill's mean: bulk modulus 62.9 GPa, shear modulus 26.8 GPa, Young's modulus 70.4 GPa, Poisson's ratio 0.31.", "Held at the hybrid's lattice and not its own, and with its atoms relaxed, r²SCAN gives a bulk modulus of 63.9 GPa and a shear modulus of 25.8 GPa."]}, "run_times": {"this_calculation": ["r²SCAN relaxation in a fixed cell for the elastic constants, 3 runs (3 atoms, 7×7×7 k-mesh): from 2 s (1 step) to 6 s (3 steps) on 4 vCPUs (AMD EPYC), summing to 14 s.", "r²SCAN0 relaxation in a fixed cell for the elastic constants, 2 runs (3 atoms, 4×4×4 k-mesh, 3 steps): 21 to 46 s each on 16 vCPUs.", "r²SCAN single point for the elastic constants, 4 runs (3 atoms): from 1 s (4×4×4 k-mesh) to 2 s (7×7×7 k-mesh) on 4 vCPUs (AMD EPYC), summing to 6 s.", "Together these used 19 vCPU-minutes."]}}